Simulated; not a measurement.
{"formula": "Cd8Te7Se", "space_group": "F-43m", "property": "point defect", "of": {"defect": "Te on Cd's site", "site": ["Cd", "16e", 0.6201, 0.6201, 0.6201]}, "method": {"name": "r²SCAN+rVV10 supercell at one k-point, searched from several starting structures in PBEsol, corrected for its size, and set against HSE06's band edges, with the energies of the states that are stable or nearly so from a larger supercell of 128 atoms", "program": "VASP 6.6.1, with our DFT code for the band edges and the permittivity, and pydefect 0.10.1 for the correction", "known_error": "This sort of defect wasn't checked systematically, but donors' levels deeper than 0.1 eV were 0.4 eV from measured ones on average, and anion vacancies' 0.6 eV; formation energies were 0.5 eV off for Schottky and Frenkel pairs, nearly all in halides, and a like calculation of neutral oxygen vacancies was 0.8 eV off; those tests had no larger supercell."}, "notes": ["The remaining notes are on the crystal's structure and ground state.", "Without spin–orbit coupling, a narrow gap in r²SCAN+rVV10 of a compound of Sb, Te, Hg or Tl can be too wide as well as too narrow.", "With spin–orbit coupling a gap in r²SCAN+rVV10 is usually too narrow, so it needn't be nearer the real one than the gap without."], "caution": "Some of these results are doubtful; see the notes after them.", "values": {"host_band_gap_eV": 1.4, "stable_charges": [2, 1, 0], "further_charges_may_be_stable": true, "transition_levels": [{"charges": "+2/+1", "above_valence_band_eV": 0.08, "below_conduction_band_eV": 1.32}, {"charges": "+1/0", "above_valence_band_eV": 0.28, "below_conduction_band_eV": 1.12}], "formation_energy_with_fermi_level_at_valence_band_top_eV": {"+2": 0.96, "+1": 1.03, "0": 1.31}, "formation_energy_with_fermi_level_in_mid_gap_eV": 1.31, "growth_for_these_energies": {"favours_the_defect": "most", "chemical_potentials_from_elements_at_0_K_eV": {"Te": 0.0, "Cd": -1.03}, "in_equilibrium_with": ["the phases into which the crystal would decompose, in its place", "elemental Te", "solid CdSe from the Materials Project"]}, "opposite_growth": {"chemical_potentials_from_elements_at_0_K_eV": {"Te": -1.03, "Cd": 0.0}, "in_equilibrium_with": ["the phases into which the crystal would decompose, in its place", "elemental Cd", "solid CdSe from the Materials Project"], "adds_to_formation_energy_eV": 2.07}, "unpaired_electrons": {"+2": 0, "+1": 1, "0": 0}, "capture_of_a_carrier": {"charge_before": 1, "captures": "electron", "zero_phonon_line_eV": 1.12, "relaxation_energy_eV": 0.46, "mean_phonon_energy_meV": 12, "huang_rhys_factor": null, "classical_barrier_to_nonradiative_capture_eV": 0.23, "emission_peak_if_radiative_eV": 0.66, "emission_width_at_300_K_eV": 0.37}}, "structure": {"cell": {"a": 12.931}, "sites": [["Cd", "16e", 0.1254, 0.1254, 0.1254], ["Cd", "16e", 0.6201, 0.6201, 0.6201], ["Te", "4a", 0, 0, 0], ["Te", "24g", 0.5011, 0.25, 0.25], ["Se", "4b", 0.5, 0.5, 0.5]], "relaxed_in": "r²SCAN+rVV10", "starting_structure": "an ordered model of a disordered alloy, made by putting other elements into a structure from the Materials Project or the Crystallography Open Database and relaxing it with the learned potential PET-OMat"}, "ground_state": {"method": "r²SCAN+rVV10", "program": "our DFT code", "energy_above_hull_meV_per_atom": 7, "magnetic_order": "none"}, "notes_on_the_results": {"notes": ["Charges from +4 to 0 were calculated, in a supercell of 64 atoms whose images lie 12.9 Å apart. There, at one mean-value k-point, away from Γ, VASP relaxed 34 defect structures with PBEsol, and then, with r²SCAN+rVV10, the best at each charge that the defect held. A relaxation stops, often at its first step in the second functional, once it is predicted to gain under 4 meV more in the first or 8 meV in the second, and that gain is counted. One that runs out of steps may have up to 50 meV left. The size correction (after Kumagai and Oba) uses a static permittivity of 10.5. Each of two sites of Cd had its own search through the charges. The numbers here are for the site Cd2, on which the defect costs least in r²SCAN+rVV10, to within 0.05 eV, at a charge of 0.", "Aligned by the mean electrostatic potential, HSE06's valence-band top lies 0.22 eV below r²SCAN+rVV10's, and its conduction-band bottom 0.21 eV above r²SCAN+rVV10's, whose gap is 0.97 eV with the supercell's settings. These values leave out spin–orbit coupling, which narrows the ground state's gap by 0.25 eV. Unless it is said below, a deep level stays put while those edges move, so its depth changes by that edge's shift.", "With r²SCAN+rVV10, VASP also relaxed the states that are stable or nearly so in a larger supercell, of 128 atoms whose images lie 18.3 Å apart, and corrected them likewise. That changed their energies by +0.08 eV at +2, +0.08 eV at +1 and −0.02 eV at 0. The results include those changes, while the structures, the relaxation that follows a capture and any other state's energy are the first cell's. Counting from the valence-band top, the first cell alone gave (+2/+1) at 0.08 eV; (+1/0) at 0.38 eV.", "At a charge of +2, it has 3 Te at 2.86 to 2.93 Å and 1 Se at 2.96 Å, where Cd had 1 Se at 2.69 Å and 3 Te at 2.83 Å. At a charge of +1, with one unpaired electron and 82% of the atoms' spin on two Te, it has 1 Se at 2.83 Å and 3 Te at 2.90 to 3.38 Å, where Cd had 1 Se at 2.69 Å and 3 Te at 2.83 Å, and lies 0.7 Å off the site. At a charge of 0, it has 3 Te at 2.89 to 2.94 Å, where Cd had 1 Se at 2.69 Å and 3 Te at 2.83 Å (of which 1 Se is now 3.71 Å away), and lies 1.1 Å off the site.", "These energies put the crystal 7 meV per atom above its competing phases of other formulas, which is within the functional's error, so it is taken as level with them, which narrows the chemical potentials' range or fixes them.", "At a charge of +1 the defect can capture an electron from the conduction-band bottom, which frees 1.12 eV. The atoms then move, by 18.1 amu^½ Å in mass-weighted distance, and give 0.46 eV to phonons, so the emission peaks at 0.66 eV. Of that relaxation, 0.05 eV is the correction for the cell's size, mostly for the ions' polarisation beyond it. The motion and its forces are only those within the cell. By the forces that set off that motion, the phonons' mean energy is 12 meV, and so the Huang–Rhys factor is 38. That makes the band 0.18 eV wide at half its height in the cold, and 0.37 eV at 300 K. The two states' parabolas cross 0.23 eV up, which is the classical barrier to capture without light. Any error in HSE06's gap passes into these energies. Stiff modes rule the phonons' mean energy, and far softer ones the atoms' motion, so that Huang–Rhys factor can't be trusted. In our tests in GaN, this method's emission peaks were 0.15 to 0.9 eV too low.", "No run was made at a negative charge, since the search stops where PBEsol shows no level of the defect's own for more electrons, so such a state isn't ruled out. That near the valence-band top, and at so high a charge, (+2/+1) may not lie in the gap at all, given the error of the correction for the cell's size.", "The levels on the other site are only for information, and are from r²SCAN+rVV10's energies in the first supercell, counted from HSE06's valence-band top. On Cd1 it costs 0.17 eV more in mid-gap, and has (+2/+1) at 0.18 eV; (+1/0) at 0.58 eV.", "The level (+2/+1) lies inside r²SCAN's own valence band, and would leave the gap if it moved with that edge to HSE06's. The charge +1 is stable by only 0.10 eV, which is within this method's error, so it may not be stable at all. Places off the site weren't searched at a charge of +4, and so small an ion may lie lower at one. Only the nearest neighbours are listed, so longer bonds may be left out. An element's sites are numbered in the order in which the structure lists them.", "The remaining notes are on the crystal's structure and ground state.", "The ground state's band edges weren't searched for again with spin–orbit coupling, so its gap with that may be too wide."]}, "run_times": {"this_property": ["Our DFT code, r²SCAN single point, 2 runs (16 atoms): 13 s (16 k-points) and 24 s (4×4×4 k-mesh) on 4 vCPUs (AMD EPYC).", "Our DFT code, r²SCAN single point with band energies, 3 runs (16 atoms): from 15 s (16 k-points, bands at 2 k-points) to 37 s (16 k-points, bands at 22 k-points) on 4 vCPUs (AMD EPYC), summing to 67 s.", "Our DFT code, HSE06 single point with band energies (16 atoms, 3×3×3 k-mesh, bands at 1 k-point): 1.8 min on 16 vCPUs (AMD EPYC).", "Our DFT code, r²SCAN DFPT Γ-point phonons, permittivity and Born charges with their ground state (16 atoms, 4×4×4 k-mesh, 6×6×6 k-mesh for the density and further k-points of its own for the field's response): 3.1 min on 16 vCPUs (AMD EPYC).", "pydefect, finite-size charge corrections, 31 runs: 2 to 4 s each on 4 vCPUs, summing to 85 s.", "Its runs, timed or not, include those on the perfect crystal, and any on an element, but not those behind its hull of competing phases."]}}